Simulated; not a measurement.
{"series": "Ions by the loss of NMe2 from M(NMe2)2(OH), in the gas", "what_changes": "the central atom, M", "about": "These values are gathered from the members' own records, and the series may have further members that aren't given here. A pair of members is compared in the methods that have both. The methods disagree on it if two put it in opposite orders, each by more than any stated margin, and it's otherwise too close to tell if one is within that margin. Signs are counted likewise. A percentage is null where the mean size is within the margin. Agreement between methods doesn't show that they're right.", "quantities": [{"quantity": "the threshold at 0 K of dissociative attachment, with the electron on what is lost, in eV", "methods_and_checks": ["A threshold is the least energy that an electron has to bring for the parts at rest, with no barrier or resonance calculated, and a negative one means that the step gives out energy. Single points in PySCF, in a triple-zeta basis with diffuse functions (quadruple zeta for CCSD(T)), on ωB97X-D3(BJ) structures, with a shared spin–orbit shift and, unless the value is vertical, zero-point energy. A member may never have been made. Each ion has the lowest form that any start reached. Other isomers weren't searched for, and may lie lower. Thresholds of attachment aren't checked against measurements."], "members": [{"member": "e⁻ + Sc(NMe2)2(OH) → Sc(NMe2)(OH) + NMe2⁻", "ωB97M-V": 3.26, "PBE0-D3(BJ)": 3.17, "r²SCAN-D4": 3.11, "B2GP-PLYP-D3(BJ)": 3.32, "CCSD(T)": 3.36}, {"member": "e⁻ + Y(NMe2)2(OH) → Y(NMe2)(OH) + NMe2⁻", "ωB97M-V": 3.07, "PBE0-D3(BJ)": 2.95, "r²SCAN-D4": 2.85, "B2GP-PLYP-D3(BJ)": 3.06, "CCSD(T)": 3.06}, {"member": "e⁻ + La(NMe2)2(OH) → La(NMe2)(OH) + NMe2⁻", "ωB97M-V": 2.94, "PBE0-D3(BJ)": 2.8, "r²SCAN-D4": 2.69, "B2GP-PLYP-D3(BJ)": 2.92, "CCSD(T)": 2.86}, {"member": "e⁻ + Ti(NMe2)2(OH) → Ti(NMe2)(OH) + NMe2⁻", "ωB97M-V": 3.05, "PBE0-D3(BJ)": 3.04, "r²SCAN-D4": 3.05, "B2GP-PLYP-D3(BJ)": 3.16}, {"member": "e⁻ + Zr(NMe2)2(OH) → Zr(NMe2)(OH) + NMe2⁻", "note": "The methods disagree on the spin of Zr(NMe2)(OH): the triplet is lower in PBE0-D3(BJ) and r²SCAN-D4, by up to 0.05 eV. The relaxed Zr(NMe2)(OH) is taken as the singlet in every method. In ωB97M-V, Zr(NMe2)(OH) is a mixture of spins (⟨S²⟩ is 0.56, against 0.00 for a pure singlet), and no energy is corrected for that.", "ωB97M-V": 3.44, "PBE0-D3(BJ)": 3.51, "r²SCAN-D4": 3.44, "B2GP-PLYP-D3(BJ)": 3.63}, {"member": "e⁻ + Hf(NMe2)2(OH) → Hf(NMe2)(OH) + NMe2⁻", "ωB97M-V": 3.16, "PBE0-D3(BJ)": 3.37, "r²SCAN-D4": 3.6, "B2GP-PLYP-D3(BJ)": 3.31}, {"member": "e⁻ + Si(NMe2)2(OH) → Si(NMe2)(OH) + NMe2⁻", "ωB97M-V": 1.24, "PBE0-D3(BJ)": 1.51, "r²SCAN-D4": 1.5, "B2GP-PLYP-D3(BJ)": 1.42, "CCSD(T)": 1.37}], "agreement": {"margin": 0.05, "all methods": {"on_each_member's_sign": {"agree": 7, "disagree": 0}, "on_each_pair's_order": {"agree": 18, "disagree": 2, "too_close_to_tell": 1}}, "PBE0-D3(BJ) against ωB97M-V": {"on_each_member's_sign": {"agree": 7, "disagree": 0}, "on_each_pair's_order": {"agree": 19, "disagree": 1, "too_close_to_tell": 1}, "mean_difference": 0.0271, "mean_absolute_difference_as_percent_of_the_mean_size": 4.5, "mean_absolute_difference_in_changes_between_members_as_percent_of_their_mean_size": 27.9}, "r²SCAN-D4 against ωB97M-V": {"on_each_member's_sign": {"agree": 7, "disagree": 0}, "on_each_pair's_order": {"agree": 18, "disagree": 2, "too_close_to_tell": 1}, "mean_difference": 0.0114, "mean_absolute_difference_as_percent_of_the_mean_size": 6.5, "mean_absolute_difference_in_changes_between_members_as_percent_of_their_mean_size": 43.3}, "B2GP-PLYP-D3(BJ) against ωB97M-V": {"on_each_member's_sign": {"agree": 7, "disagree": 0}, "on_each_pair's_order": {"agree": 19, "disagree": 0, "too_close_to_tell": 2}, "mean_difference": 0.0943, "mean_absolute_difference_as_percent_of_the_mean_size": 3.6, "mean_absolute_difference_in_changes_between_members_as_percent_of_their_mean_size": 15.0}, "CCSD(T) against ωB97M-V": {"on_each_member's_sign": {"agree": 4, "disagree": 0}, "on_each_pair's_order": {"agree": 6, "disagree": 0}, "mean_difference": 0.035, "mean_absolute_difference_as_percent_of_the_mean_size": 3.0, "mean_absolute_difference_in_changes_between_members_as_percent_of_their_mean_size": 12.0}}}, {"quantity": "the threshold at 0 K of dissociative ionisation, in eV", "methods_and_checks": ["A threshold is the least energy that an electron has to bring for the parts at rest, with no barrier or resonance calculated, and a negative one means that the step gives out energy. Single points in PySCF, in a triple-zeta basis with diffuse functions (quadruple zeta for CCSD(T)), on ωB97X-D3(BJ) structures, with a shared spin–orbit shift and, unless the value is vertical, zero-point energy. A member may never have been made. Each ion has the lowest form that any start reached. Other isomers weren't searched for, and may lie lower. The check that follows covers only the members that are marked as within it. On 16 measured thresholds of dissociative ionisation (of halomethanes, three hydrides and three carbonyls), ωB97M-V is off by a mean of 0.25 eV (2.1%), which passes the limit of 3% that was set beforehand, as do its trends."], "members": [{"member": "e⁻ + Sc(NMe2)2(OH) → Sc(NMe2)(OH)⁺ + NMe2 + 2 e⁻", "ωB97M-V": 9.25, "PBE0-D3(BJ)": 9.12, "r²SCAN-D4": 8.97, "B2GP-PLYP-D3(BJ)": 9.35, "CCSD(T)": 9.49}, {"member": "e⁻ + Y(NMe2)2(OH) → Y(NMe2)(OH)⁺ + NMe2 + 2 e⁻", "ωB97M-V": 8.82, "PBE0-D3(BJ)": 8.69, "r²SCAN-D4": 8.54, "B2GP-PLYP-D3(BJ)": 8.89, "CCSD(T)": 8.97}, {"member": "e⁻ + La(NMe2)2(OH) → La(NMe2)(OH)⁺ + NMe2 + 2 e⁻", "ωB97M-V": 8.03, "PBE0-D3(BJ)": 7.92, "r²SCAN-D4": 7.79, "B2GP-PLYP-D3(BJ)": 8.11, "CCSD(T)": 8.1}, {"member": "e⁻ + Ti(NMe2)2(OH) → Ti(NMe2)(OH)⁺ + NMe2 + 2 e⁻", "ωB97M-V": 9.63, "PBE0-D3(BJ)": 9.58, "r²SCAN-D4": 9.6, "B2GP-PLYP-D3(BJ)": 9.71}, {"member": "e⁻ + Zr(NMe2)2(OH) → Zr(NMe2)(OH)⁺ + NMe2 + 2 e⁻", "ωB97M-V": 9.57, "PBE0-D3(BJ)": 9.49, "r²SCAN-D4": 9.39, "B2GP-PLYP-D3(BJ)": 9.66}, {"member": "e⁻ + Hf(NMe2)2(OH) → Hf(NMe2)(OH)⁺ + NMe2 + 2 e⁻", "ωB97M-V": 9.8, "PBE0-D3(BJ)": 9.66, "r²SCAN-D4": 9.66, "B2GP-PLYP-D3(BJ)": 9.8}, {"member": "e⁻ + Si(NMe2)2(OH) → Si(NMe2)(OH)⁺ + NMe2 + 2 e⁻", "ωB97M-V": 10.02, "PBE0-D3(BJ)": 10.02, "r²SCAN-D4": 9.89, "B2GP-PLYP-D3(BJ)": 10.03, "CCSD(T)": 10.17}], "agreement": {"margin": 0.05, "all methods": {"on_each_member's_sign": {"agree": 7, "disagree": 0}, "on_each_pair's_order": {"agree": 20, "disagree": 0, "too_close_to_tell": 1}}, "PBE0-D3(BJ) against ωB97M-V": {"on_each_member's_sign": {"agree": 7, "disagree": 0}, "on_each_pair's_order": {"agree": 21, "disagree": 0}, "mean_difference": -0.0914, "mean_absolute_difference_as_percent_of_the_mean_size": 1.0, "mean_absolute_difference_in_changes_between_members_as_percent_of_their_mean_size": 7.6}, "r²SCAN-D4 against ωB97M-V": {"on_each_member's_sign": {"agree": 7, "disagree": 0}, "on_each_pair's_order": {"agree": 21, "disagree": 0}, "mean_difference": -0.183, "mean_absolute_difference_as_percent_of_the_mean_size": 2.0, "mean_absolute_difference_in_changes_between_members_as_percent_of_their_mean_size": 13.8}, "B2GP-PLYP-D3(BJ) against ωB97M-V": {"on_each_member's_sign": {"agree": 7, "disagree": 0}, "on_each_pair's_order": {"agree": 20, "disagree": 0, "too_close_to_tell": 1}, "mean_difference": 0.0614, "mean_absolute_difference_as_percent_of_the_mean_size": 0.7, "mean_absolute_difference_in_changes_between_members_as_percent_of_their_mean_size": 5.7}, "CCSD(T) against ωB97M-V": {"on_each_member's_sign": {"agree": 4, "disagree": 0}, "on_each_pair's_order": {"agree": 6, "disagree": 0}, "mean_difference": 0.153, "mean_absolute_difference_as_percent_of_the_mean_size": 1.7, "mean_absolute_difference_in_changes_between_members_as_percent_of_their_mean_size": 8.0}}}, {"quantity": "the threshold at 0 K of dissociative attachment, with the electron on what remains, in eV", "methods_and_checks": ["A threshold is the least energy that an electron has to bring for the parts at rest, with no barrier or resonance calculated, and a negative one means that the step gives out energy. Single points in PySCF, in a triple-zeta basis with diffuse functions (quadruple zeta for CCSD(T)), on ωB97X-D3(BJ) structures, with a shared spin–orbit shift and, unless the value is vertical, zero-point energy. A member may never have been made. Each ion has the lowest form that any start reached. Other isomers weren't searched for, and may lie lower. Thresholds of attachment aren't checked against measurements."], "members": [{"member": "e⁻ + Sc(NMe2)2(OH) → Sc(NMe2)(OH)⁻ + NMe2", "ωB97M-V": 3.08, "PBE0-D3(BJ)": 3.01, "r²SCAN-D4": 3.02, "B2GP-PLYP-D3(BJ)": 3.15, "CCSD(T)": 3.05}, {"member": "e⁻ + Y(NMe2)2(OH) → Y(NMe2)(OH)⁻ + NMe2", "ωB97M-V": 2.77, "PBE0-D3(BJ)": 2.68, "r²SCAN-D4": 2.66, "B2GP-PLYP-D3(BJ)": 2.78, "CCSD(T)": 2.64}, {"member": "e⁻ + La(NMe2)2(OH) → La(NMe2)(OH)⁻ + NMe2", "ωB97M-V": 2.79, "PBE0-D3(BJ)": 2.67, "r²SCAN-D4": 2.65, "B2GP-PLYP-D3(BJ)": 2.78, "CCSD(T)": 2.6}, {"member": "e⁻ + Ti(NMe2)2(OH) → Ti(NMe2)(OH)⁻ + NMe2", "note": "In the reference determinant of B2GP-PLYP-D3(BJ), Ti(NMe2)(OH)⁻ is a mixture of spins (⟨S²⟩ is 1.30, against 0.75 for a pure doublet), which makes B2GP-PLYP-D3(BJ) less sure.", "ωB97M-V": 3.08, "PBE0-D3(BJ)": 3.16, "r²SCAN-D4": 3.22, "B2GP-PLYP-D3(BJ)": 3.38}, {"member": "e⁻ + Zr(NMe2)2(OH) → Zr(NMe2)(OH)⁻ + NMe2", "note": "In the reference determinant of B2GP-PLYP-D3(BJ), Zr(NMe2)(OH)⁻ is a mixture of spins (⟨S²⟩ is 0.91, against 0.75 for a pure doublet), which makes B2GP-PLYP-D3(BJ) less sure.", "ωB97M-V": 3.44, "PBE0-D3(BJ)": 3.47, "r²SCAN-D4": 3.44, "B2GP-PLYP-D3(BJ)": 3.61}, {"member": "e⁻ + Hf(NMe2)2(OH) → Hf(NMe2)(OH)⁻ + NMe2", "ωB97M-V": 3.58, "PBE0-D3(BJ)": 3.53, "r²SCAN-D4": 3.56, "B2GP-PLYP-D3(BJ)": 3.71}], "agreement": {"margin": 0.05, "all methods": {"on_each_member's_sign": {"agree": 6, "disagree": 0}, "on_each_pair's_order": {"agree": 13, "disagree": 0, "too_close_to_tell": 2}}, "PBE0-D3(BJ) against ωB97M-V": {"on_each_member's_sign": {"agree": 6, "disagree": 0}, "on_each_pair's_order": {"agree": 13, "disagree": 0, "too_close_to_tell": 2}, "mean_difference": -0.0367, "mean_absolute_difference_as_percent_of_the_mean_size": 2.3, "mean_absolute_difference_in_changes_between_members_as_percent_of_their_mean_size": 23.0}, "r²SCAN-D4 against ωB97M-V": {"on_each_member's_sign": {"agree": 6, "disagree": 0}, "on_each_pair's_order": {"agree": 13, "disagree": 0, "too_close_to_tell": 2}, "mean_difference": -0.0317, "mean_absolute_difference_as_percent_of_the_mean_size": 2.5, "mean_absolute_difference_in_changes_between_members_as_percent_of_their_mean_size": 29.5}, "B2GP-PLYP-D3(BJ) against ωB97M-V": {"on_each_member's_sign": {"agree": 6, "disagree": 0}, "on_each_pair's_order": {"agree": 13, "disagree": 0, "too_close_to_tell": 2}, "mean_difference": 0.112, "mean_absolute_difference_as_percent_of_the_mean_size": 3.7, "mean_absolute_difference_in_changes_between_members_as_percent_of_their_mean_size": 34.8}, "CCSD(T) against ωB97M-V": {"on_each_member's_sign": {"agree": 3, "disagree": 0}, "on_each_pair's_order": {"agree": 2, "disagree": 0, "too_close_to_tell": 1}, "mean_difference": -0.117, "mean_absolute_difference_as_percent_of_the_mean_size": 4.1, "mean_absolute_difference_in_changes_between_members_as_percent_of_their_mean_size": 51.6}}}]}